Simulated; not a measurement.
{"formula": "La4Ni3O8", "space_group": "I4/mmm", "property": "a calculation that gave no result", "of": {"calculation": "a search for hops corrected by DFT", "settings": {"ion": "O", "by": "interstitial", "directions": 1}}, "method": {"name": "a search for hops corrected by DFT, for the crystal as relaxed in r²SCAN+U (U = 2.4 eV on Ni)", "program": "UPET 0.3.1, and the DFT code"}, "notes": ["The remaining notes are on the crystal's structure and ground state.", "In our tests on oxides, the gap in r²SCAN with a U missed measured ones by 0.5 eV on average, and was about as often too wide as too narrow.", "r²SCAN+U can choose the wrong magnetic order, or give one to a crystal that really has none."], "caution": "The crystal's structure or ground state is in some doubt; see the notes after the results.", "structure": {"cell": {"a": 4.026, "c": 25.648}, "sites": [["La", "4e", 0, 0, 0.2993], ["La", "4e", 0, 0, 0.4339], ["Ni", "2a", 0, 0, 0], ["Ni", "4e", 0, 0, 0.1196], ["O", "4c", 0, 0.5, 0], ["O", "4d", 0, 0.5, 0.25], ["O", "8g", 0, 0.5, 0.1252]], "relaxed_in": "r²SCAN+U (U = 2.4 eV on Ni)", "starting_structure": "a measured one from the Crystallography Open Database"}, "ground_state": {"method": "r²SCAN+U", "program": "dft", "energy_above_hull_meV_per_atom": 122, "magnetic_order": "antiferromagnetic"}, "notes_on_the_results": {"notes": ["No barrier is given for interstitial O, since DFT didn't settle the saddle in 10 steps from the learned potential's structure. The search ran in the learned potential PET-OMat, in a supercell of 60 atoms that repeats every 8.1 Å, with the crystal's lattice held. The interstitial is made by adding O²⁻, against a uniform background charge. As the potential relaxes it in this supercell, without DFT, the interstitial is at (0.48, 0.50, 0.44), with 2 Ni at 1.88 Å, 4 La at 2.56 to 2.91 Å and 8 O at 2.64 to 2.84 Å. Energies are counted from the interstitial's lowest form, and the potential's values, in the same supercell, are in brackets. Those values, all of the potential's other figures below and the lengths of the hops come from structures that the potential relaxed and DFT didn't. The hop calculated in r²SCAN+U is one in which 2 atoms move together, by 2.43 and 2.43 Å, with its saddle at 2.26 eV (0.70). DFT's steps broke off before they had settled the saddle at 2.26 eV, so that energy is only the last step's, and is no result. The potential's own energies, on structures that it relaxed and DFT didn't, give 0.70 eV in this supercell. Taken as they stand, DFT's give a path in the ab plane at 2.26 eV. That figure comes from a run that broke down, so it is no result. As the potential relaxes it, the interstitial has equivalent places 0.4 Å apart, which the search counts as one. No saddle was sought for the step between them, so if the path needs that step, the barrier may be higher. In the supercell the potential has 0.70 eV for the saddle that limits its own easiest path, and on the same structures, with no atom moved, a second potential, MACE-MPA-0, has 0.65 eV.", "The remaining notes are on the crystal's structure and ground state.", "The lowest calculated mixture of competing phases rests on the fitted energy of Ni, with which that metal's compounds are usually off by 0.1 eV for each of its atoms, and seldom by over 0.3. Alloys and other metal-rich compounds of Ni are left out in r²SCAN+U, and one of them might lower the mixture."]}, "run_times": {"this_calculation": ["The learned potential PET-OMat, relaxations and nudged elastic bands for an interstitial's hops, then single points of the smaller cell in MACE-MPA-0 (61 atoms, at least 2 paths, minima and saddles relaxed again with 301 atoms): 16 min on 16 vCPUs (AMD EPYC).", "The learned potential PET-OMat, finite-difference Hessian to precondition DFT's steps, 2 runs (61 atoms): 33 to 52 s each on 4 vCPUs (AMD EPYC).", "r²SCAN+U single point, 15 runs (61 atoms, 9 k-points, spin-polarised, charged cell): 55 s to 3.1 min each on 16 vCPUs (AMD EPYC), summing to 20 min.", "Together these used 9.6 vCPU-hours."]}}